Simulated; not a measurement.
{"formula": "Ba3LaInS6", "space_group": "R-3c", "property": "band gap under pressure", "method": {"name": "r²SCAN+rVV10, from cells of slightly less and more volume with the shape and atoms relaxed, at 0 K", "program": "dft", "known_error": "In our tests of r²SCAN on nine mostly stiff crystals without moments, the gap's dE/d ln V was on average 1.0 eV from the measured one and its dE/dP 7 meV per GPa, though a soft crystal's error per GPa can be many times that."}, "notes": ["The remaining notes are on the crystal's structure and ground state.", "The gap in r²SCAN+rVV10 is typically 20 to 30% too narrow, by our tests."], "structure": {"cell": {"a": 12.141, "c": 14.146}, "sites": [["Ba", "18e", 0.3788, 0, 0.25], ["La", "6a", 0, 0, 0.25], ["In", "6b", 0, 0, 0], ["S", "36f", 0.0274, 0.1869, 0.388]], "relaxed_in": "r²SCAN+rVV10", "starting_structure": "a guess, made by putting other elements into another crystal's structure, and relaxing or resizing it with learned potentials"}, "values": {"gap_slope_with_pressure_meV_per_GPa": 56.0, "gap_slope_with_log_volume_eV": -2.95, "least_direct_gap_slope_with_log_volume_eV": -2.85, "hydrostatic_bulk_modulus_GPa": 52.7}, "ground_state": {"method": "r²SCAN+rVV10", "program": "dft", "energy_above_hull_meV_per_atom": 0, "band_gap_eV": 2.78, "magnetic_order": "none"}, "notes_on_the_results": {"notes": ["With 2% less and more volume (steps of 0.02 in ln V), and the shape and atoms relaxed, the pressure changes by +1.10 and −1.01 GPa, which is a bulk modulus of 52.7 GPa. Each 1% of volume changes a by 0.38% and c by 0.24%.", "The r²SCAN+rVV10 gap changes by +59 meV when squeezed and by −59 meV when stretched, so dE/d ln V is −2.95 eV and dE/dP is 56.0 meV per GPa.", "The least direct gap changes by +57 meV when squeezed and by −56 meV when stretched, so its dE/d ln V is −2.85 eV and its dE/dP is 54.0 meV per GPa."]}, "run_times": {"this_property": ["r²SCAN+rVV10 relaxation in a fixed cell, 5 runs (22 atoms, 80 k-points): from 17 s (2 steps) to 26 s (3 steps) on 16 vCPUs (AMD EPYC), summing to 1.7 min.", "r²SCAN+rVV10 single point with band energies, 3 runs (22 atoms, 3×3×3 k-mesh, bands at 8 k-points): 10 s each on 16 vCPUs (AMD EPYC), summing to 30 s.", "Together these used 35 vCPU-minutes."]}}